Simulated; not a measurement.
{"formula": "Ag3Au4In2", "space_group": "C2/m", "property": "relaxed structure and formation energy", "method": {"name": "r²SCAN", "program": "dft", "known_error": "On alloys and other crystals with few anions or none in our tests, it missed measured formation enthalpies by 0.05 eV per atom and volumes by 1.5% on average. Its competing phases and elements may have used any of our builds. Put on one zero, their energies agreed within 0.13 meV per atom in nine of ten, but about one magnetic run in fifty ended in another state."}, "notes": ["A learned potential took the relaxation's first steps, and DFT finished it. No distortion of lower symmetry was looked for, except any that an order of spins or orbitals brings, so the crystal may be unstable against one.", "The values with spin–orbit coupling rest on a further run, with no atom moved. All the others leave it out.", "The hull is built from a list of measured and predicted phases of these elements, in the same method. Most of those were relaxed by a learned potential and then loosely by DFT, which in a few left the potential's cell as it was.", "In our tests the cohesive energies of 22 transition metals missed by 0.4 eV per atom on average, and a compound carries its elements' errors in proportion.", "The states at the Fermi level are averaged over about 0.1 eV.", "A label such as Ag1 counts that element's sites, in the structure's order.", "The formation energy is relative to fcc Ag, fcc Au and tetragonal In.", "Our list of phases has no other structure of this formula, so none was compared."], "structure": {"cell": {"a": 9.101, "b": 4.245, "c": 8.818, "beta": 105.33}, "sites": [["Ag", "2a", 0, 0, 0], ["Ag", "4i", 0.335, 0, 0.446], ["Au", "4i", 0.003, 0, 0.3356], ["Au", "4i", 0.3346, 0, 0.1105], ["In", "4i", 0.3306, 0, 0.7771]], "relaxed_in": "r²SCAN", "before_relaxation": {"source": "a calculated one from the Alexandria database", "space_group": "C2/m", "cell": {"a": 9.348, "b": 4.291, "c": 8.867, "beta": 107.48}, "sites": [["Ag", "2a", 0, 0, 0], ["Ag", "4i", 0.3345, 0, 0.4468], ["Au", "4i", 0.0015, 0, 0.335], ["Au", "4i", 0.3344, 0, 0.1115], ["In", "4i", 0.3309, 0, 0.7776]]}}, "values": {"formation_energy_eV_per_atom": -0.134, "energy_above_hull_meV_per_atom": 30, "cohesive_energy_eV_per_atom": 3.15, "band_gap_eV": 0.0, "states_at_fermi_level_per_eV_per_atom": 0.29, "unenhanced_sommerfeld_coefficient_mJ_per_K2_per_mol_of_atoms": 0.69, "density_g_per_cm3": 13.56, "volume_Å3_per_atom": 18.25, "magnetic_order": "none", "formation_energy_with_spin_orbit_eV_per_atom": -0.133, "band_gap_with_spin_orbit_eV": 0.0, "states_at_fermi_level_with_spin_orbit_per_eV_per_atom": 0.3, "dimensions_of_bonding": 3, "is_polar": false, "nearest_neighbours_Å": {"Ag–Ag": 2.9, "Ag–Au": 2.91, "Au–Au": 2.91, "Au–In": 2.92}, "neighbours": {"Ag1": "8 Au (4 at 2.91, 2 at 2.94 and 2 at 2.95 Å) and 4 In at 3.02 Å [cuboctahedron]", "Ag2": "3 Ag (1 at 2.90 and 2 at 2.93 Å), 6 Au at 2.92 to 2.98 Å and 3 In (1 at 2.93 and 2 at 3.01 Å) [cuboctahedron]", "Au1": "3 Au (1 at 2.91 and 2 at 3.03 Å), 6 Ag at 2.92 to 2.98 Å and 3 In at 2.93 Å [cuboctahedron]", "Au2": "4 Ag (2 at 2.91, 1 at 2.94 and 1 at 2.96 Å), 4 In (2 at 2.92, 1 at 2.93 and 1 at 2.94 Å) and 4 Au (2 at 3.01 and 2 at 3.03 Å) [cuboctahedron]", "In": "7 Au (2 at 2.92, 4 at 2.93 and 1 at 2.94 Å) and 5 Ag (1 at 2.93, 2 at 3.01 and 2 at 3.02 Å) [cuboctahedron]"}, "lowest_mixture_of_other_formulas": [{"formula": "Ag4Au3", "space_group": "Immm", "share_of_atoms": 0.467, "formation_energy_eV_per_atom": -0.074, "structure_is_from": "Alexandria"}, {"formula": "AuIn", "space_group": "Cmcm", "share_of_atoms": 0.444, "formation_energy_eV_per_atom": -0.28, "structure_is_from": "our own calculations"}, {"formula": "Ag3Au", "space_group": "Pm-3m", "share_of_atoms": 0.089, "formation_energy_eV_per_atom": -0.059, "structure_is_from": "the Materials Project"}], "energy_above_that_mixture_meV_per_atom": 30}, "notes_on_the_results": {"notes": ["The relaxed crystal is itself among the listed phases, one from Alexandria.", "No lower state came from starting with parallel spins."]}, "run_times": {"relaxation_and_ground_state": ["The learned potential PET-MAD, first guess at the structure, which DFT may not use (9 atoms): 16 s on 4 vCPUs (AMD EPYC).", "r²SCAN single point, 2 runs (9 atoms): 11 s (200 k-points, light settings) and 14 s (64 k-points, spin-polarised) on 4 vCPUs (AMD EPYC).", "r²SCAN single point, 3 runs (9 atoms): from 8 s (200 k-points, spin-polarised, light settings) to 11 s (576 k-points) on 16 vCPUs (AMD EPYC), summing to 28 s.", "r²SCAN relaxation, 2 runs (9 atoms, 7 steps): 17 s (288 k-points) and 18 s (576 k-points) on 16 vCPUs (AMD EPYC).", "r²SCAN single point with band energies (9 atoms, 288 k-points, bands at 368 k-points): 19 s on 16 vCPUs (AMD EPYC).", "r²SCAN single point with density of states (9 atoms, 144 k-points, 1,152-point k-mesh for the density of states): 14 s on 16 vCPUs (AMD EPYC).", "r²SCAN+SOC single point with density of states (9 atoms, 144 k-points, 1,152-point k-mesh for the density of states): 43 s on 16 vCPUs (AMD EPYC).", "Together these used 40 vCPU-minutes."]}}